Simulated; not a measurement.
{"formula": "Ta2AlC", "space_group": "P6_3/mmc", "property": "the optical frequencies, with the atoms that move in each", "method": {"name": "lattice dynamics at Γ, starting from the crystal as relaxed in HSE06", "program": "our DFT code", "run_in": "HSE06", "as_run": ["Our DFT code calculated the vibrations at Γ from displacements in HSE06, for the relaxed crystal. No second code here has checked a metal's vibrations in a hybrid."], "in_general": "The harmonic frequencies at the zone centre of the primitive cell are calculated in the ground state's own method and magnetic order, for a metal or an insulator. They leave out the longitudinal shift, anharmonicity and the rest of the zone, so they can't show that a crystal is stable. Against 15 or more crystals' measurements, r²SCAN's and HSE06's highest frequency was typically 2 or 3% off, more if soft. Our DFT code gives the force constants, or VASP the forces on displaced atoms, from which our own scripts take them. The scripts impose the crystal's symmetry and the acoustic sum rule, and find the modes."}, "notes": ["Our DFT code calculated the vibrations at Γ from displacements in HSE06, for the relaxed crystal. No second code here has checked a metal's vibrations in a hybrid."], "structure": {"cell": {"a": 3.081, "c": 13.857}, "sites": [["Ta", "4f", "1/3", "2/3", 0.5896], ["Al", "2c", "1/3", "2/3", 0.25], ["C", "2a", 0, 0, 0]], "relaxed_in": "HSE06", "starting_structure": "a calculated one from the Materials Project"}, "values": {"lowest_optical_vibration_at_Γ_in_cm⁻¹": 66, "highest_vibration_at_Γ_without_the_longitudinal_shift_in_cm⁻¹": 691}, "notes_on_the_results": {"notes": ["Optical vibrations at Γ in cm⁻¹, each with the element that has the largest share of its kinetic energy: 66 (×2, 97% Ta), 97 (97% Ta), 119 (×2, 88% Ta), 137 (×2, 100% Ta), 174 (95% Ta), 191 (×2, 93% Al), 192 (×2, 88% Al), 200 (100% Ta), 337 (95% Al), 355 (93% Al), 662 (97% C), 664 (97% C), 690 (×2, 97% C), 691 (×2, 97% C).", "Each element's frequency in cm⁻¹, if one of its atoms moved in every primitive cell, all in step, with the other atoms held, as a root mean square over sites and directions: Ta 147, Al 247 and C 671. That leaves out the forces between an atom and its own copies, the nearest 3.1 Å away, so an atom that moved alone could be far faster. The root mean square of all the frequencies at Γ, with the three acoustic ones as zero, is 372 cm⁻¹."]}, "run_times": {"this_calculation": ["Our DFT code, HSE06 finite-difference Γ-point phonons with their ground state (8 atoms, 1,024 k-points): 13 min on 32 vCPUs (AMD EPYC)."]}}